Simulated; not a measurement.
{"formula": "Sr5Bi2Sb2", "space_group": "Cmce", "property": "electric field gradients and quadrupole couplings", "method": {"name": "r²SCAN+rVV10", "program": "dft", "known_error": "In our tests on 74 crystals, 83 quadrupole couplings of various elements lay typically 10% from the measured ones, and within 25% four times in five, though small ones can be far off."}, "notes": ["The gradients are for atoms at rest. Vzz is the tensor's principal value of largest size. A coupling is the size of eQVzz/h, for the isotope's tabulated quadrupole moment Q (Stone, IAEA, INDC(NDS)-0833, 2021, and for Bi arXiv:2503.19488). A site's number counts its element's sites in the structure's order. The gradients are calculated with harder PAW data than usual, which can change the gradients at elements other than Bi by about a tenth.", "Spin–orbit coupling is left out, which can move the gradients at and beside Bi and Sb. In our tests it moved some heavy elements' by next to nothing, and Bi's in Bi₂Se₃ by over half.", "The remaining notes are on the crystal's structure and ground state.", "Without spin–orbit coupling, the gap in r²SCAN+rVV10 of a compound of Pb, Bi or Po can be far wider than the real one, as it is in PbTe and Bi₂Te₃."], "values": {"sites": {"Sr1": {"Vzz_1e21_V_per_m2": -4.35, "asymmetry": 0.04, "isotope": "87Sr", "quadrupole_coupling_size_MHz": 32.1, "highest_NQR_line_MHz": 5.35}, "Sr2": {"Vzz_1e21_V_per_m2": -4.94, "asymmetry": 0.37, "isotope": "87Sr", "quadrupole_coupling_size_MHz": 36.4, "highest_NQR_line_MHz": 6.01}, "Bi": {"Vzz_1e21_V_per_m2": -3.35, "asymmetry": 0.55, "Vzz_axis": "at 47° to its shortest bond (to Sr)", "isotope": "209Bi", "quadrupole_coupling_size_MHz": 34.2, "highest_NQR_line_MHz": 5.55}, "Sb": {"Vzz_1e21_V_per_m2": 48.6, "asymmetry": 0.04, "isotope": "121Sb", "quadrupole_coupling_size_MHz": 638, "highest_NQR_line_MHz": 191}}}, "structure": {"cell": {"a": 17.157, "b": 8.697, "c": 8.717}, "sites": [["Sr", "4a", 0, 0, 0], ["Sr", "16g", 0.1443, 0.1685, 0.3347], ["Bi", "8d", 0.199, 0, 0], ["Sb", "8f", 0, 0.1178, 0.6181]], "relaxed_in": "r²SCAN+rVV10", "starting_structure": "a calculated one from the Alexandria database"}, "ground_state": {"method": "r²SCAN+rVV10", "program": "dft", "energy_above_hull_meV_per_atom": 8, "magnetic_order": "none"}, "notes_on_the_results": {"notes": ["By Löwdin's projections, Bi's p orbital along the axis of Vzz holds 1.33 electrons, and the two across it 1.33 each on average. These counts move charge from anions to cations, so they compare only between sites with like neighbours, and to about 0.03 electron. In our tests an imbalance of under 0.2 electron followed the gradient poorly.", "The remaining notes are on the crystal's structure and ground state.", "Spin–orbit coupling takes the ground state's density of states at the Fermi level from 0.00 to 0.25 per eV per atom."]}, "run_times": {"this_property": ["r²SCAN+rVV10 single point with electric field gradients (18 atoms, 72 k-points, 800 eV cutoff): 32 s on 16 vCPUs (AMD EPYC).", "r²SCAN+rVV10 single point (18 atoms, 72 k-points): 20 s on 16 vCPUs (AMD EPYC).", "Together these used 14 vCPU-minutes."]}}